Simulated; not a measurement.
{"formula": "Tl2HfSnTe4", "space_group": "P2/m", "property": "effective masses", "method": {"name": "r²SCAN+rVV10 without spin–orbit coupling or phonons, as the bare bands' conductivity masses, averaged over each edge's carriers at 300 K", "program": "The DFT code and BoltzTraP2 26.3.1", "known_error": "Our tests don't cover masses that fail their checks, or that are from a gap under 0.1 eV."}, "caution": "Some of these results are doubtful; see the notes after them.", "values": {"electron_mass_mₑ": null, "hole_mass_mₑ": null}, "structure": {"cell": {"a": 7.664, "b": 4.291, "c": 8.242, "beta": 106.51}, "sites": [["Tl", "1a", 0, 0, 0], ["Tl", "1e", 0.5, 0.5, 0], ["Hf", "1f", 0, 0.5, 0.5], ["Sn", "1g", 0.5, 0, 0.5], ["Te", "2m", 0.2192, 0, 0.7048], ["Te", "2n", 0.2415, 0.5, 0.2878]], "relaxed_in": "r²SCAN+rVV10", "starting_structure": "a calculated one from the Alexandria database"}, "ground_state": {"method": "r²SCAN+rVV10", "program": "dft", "energy_above_hull_meV_per_atom": 6, "magnetic_order": "none"}, "notes_on_the_results": {"notes": ["Carrier masses, by BoltzTraP2 on the DFT code's bands in r²SCAN+rVV10 without spin–orbit coupling, whose gap is 0.05 eV. They are averaged over the carriers in all of a band edge's valleys at 300 K, with one relaxation time. Below, k is in the reciprocal axes of the conventional cell. The figures in these notes are only a guide, and aren't given as values.", "Electrons, whose edge lies at the zone-boundary point k = (0.5, 0, −0.5): 0.18 mₑ along b, 4.94 at 10° from a and 7.14 at 10° from the normal to the ab plane, with a harmonic mean of 0.50. Their density-of-states mass, with all bands and valleys, is 2.50 mₑ. At the edge's own wavevector, the next band lies 1.03 eV higher. Among the states within 0.1 eV of the edge, that vertical distance falls to about 0.77 eV.", "Holes, whose edge lies at the zone-boundary point k = (0.5, 0, −0.5): 0.16 mₑ along b, 0.17 at 4° from the normal to the bc plane and 0.53 at 4° from c, with a harmonic mean of 0.21. Their density-of-states mass, with all bands and valleys, is 0.21 mₑ. At the edge's own wavevector, the next band lies 1.19 eV lower. Among the states within 0.1 eV of the edge, that vertical distance falls to about 1.07 eV.", "With a gap under 0.1 eV the masses are unsure, since a slight error in the levels could close it, or change a light mass greatly.", "The remaining notes are on the crystal's structure and ground state.", "In r²SCAN+rVV10, a gap as narrow as this crystal's is often half the real one, or less.", "Spin–orbit coupling takes the ground state's density of states at the Fermi level from 0.00 to 0.02 per eV per atom."]}, "run_times": {"this_property": ["r²SCAN+rVV10 single point with band energies, 6 runs (8 atoms, 168 k-points): from 13 s (bands at 63 k-points) to 40 s (bands at 320 k-points) on 16 vCPUs (Intel Xeon), summing to 2.2 min.", "BoltzTraP2, band interpolation and Boltzmann transport (8 atoms, 2 bands, 654 irreducible k-points): 22 s on 4 vCPUs (Intel Xeon).", "Together these used 37 vCPU-minutes."]}}